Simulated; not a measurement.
{"formula": "ErPO4", "space_group": "I4_1/amd", "property": "effective masses", "method": {"name": "r²SCAN without spin–orbit coupling or phonons, as the bare bands' conductivity masses, averaged over each edge's carriers at 300 K", "program": "Our DFT code and BoltzTraP2 26.3.1", "known_error": "We have no test with 4f electrons in the core, and in our tests against HSE06 with spin–orbit coupling, r²SCAN's mean masses were 8% off for the electrons of 12 semiconductors and 13% off for the holes of nine, which were mostly too light."}, "notes": ["A carrier's mass is the harmonic mean over directions.", "The distance to the next band is the least at one k-point, among the states within 0.1 eV of the edge.", "Real 4f levels, which are left out, can lie within the gap, and then take the place of a band edge.", "The remaining notes are on the crystal's structure and ground state.", "Er is calculated as trivalent, with its 4f electrons held in the core, so their moment and levels are left out. Its PAW file is pslibrary's, regenerated with an added f projector that was set by agreement with VASP.", "The gap in r²SCAN is usually too narrow, but the 4f levels that are left out, above all Pr's and Tb's, can really lie inside a wide gap, and make the real one narrower still."], "caution": "The crystal's structure or ground state is in some doubt; see the notes after the results.", "structure": {"origin_choice": 2, "cell": {"a": 6.835, "c": 5.971}, "sites": [["Er", "4a", 0, 0.75, 0.125], ["P", "4b", 0, 0.25, 0.375], ["O", "16h", 0, 0.0741, 0.2138]], "relaxed_in": "r²SCAN", "starting_structure": "a measured one from the Crystallography Open Database"}, "values": {"electron_mass_mₑ": 1.2, "electron_masses_by_direction_mₑ": {"in the ab plane": 1.1, "along c": 1.5}, "electron_density_of_states_mass_mₑ": 2.0, "effective_density_of_conduction_states_at_300_K_per_cm3": 7e+19, "conduction_bottom_at": "Γ", "distance_to_the_next_conduction_band_eV": 0.13, "hole_mass_mₑ": 3.0, "hole_masses_by_direction_mₑ": {"in the ab plane": 2.3, "along c": 8.1}, "hole_density_of_states_mass_mₑ": 4.1, "effective_density_of_valence_states_at_300_K_per_cm3": 2.1e+20, "valence_top_at": "Γ", "distance_to_the_next_valence_band_eV": 0.06}, "ground_state": {"method": "r²SCAN", "program": "our DFT code", "energy_above_hull_meV_per_atom": 0, "magnetic_order_without_4f_moments": "none"}, "notes_on_the_results": {"notes": ["The remaining notes are on the crystal's structure and ground state.", "Learned potentials relaxed some other structures of this formula and put them higher, and DFT didn't calculate them, so one may still be lower."]}, "run_times": {"this_property": ["Our DFT code, r²SCAN single point with band energies, 2 runs (12 atoms, 4×4×4 k-mesh): 10 s (bands at 46 k-points) and 15 s (bands at 138 k-points) on 4 vCPUs (AMD EPYC).", "Our DFT code, r²SCAN single point with band energies, 4 runs (12 atoms, 4×4×4 k-mesh): from 8 s to 10 s (both of those: bands at 320 k-points) on 16 vCPUs (AMD EPYC), summing to 36 s.", "BoltzTraP2, band interpolation and Boltzmann transport (12 atoms, 5 bands, 635 irreducible k-points): 23 s on 4 vCPUs (Intel Xeon).", "Together these used 13 vCPU-minutes."]}}